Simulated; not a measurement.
{"formula": "WB2", "space_group": "P6_3/mmc", "property": "relaxed structure and ground state", "method": {"name": "optB86b-vdW", "program": "VASP 6.6.1", "in_general": "The crystal is relaxed with density functional theory in VASP, a plane-wave PAW code, using optB86b-vdW, a nonlocal van der Waals functional, with spin. DFT starts from a learned potential's guess (PET-MAD or PET-OMat) where that lies near the starting structure, and from the starting structure too where the guess goes far. A few collinear magnetic orders are tried wherever a moment survives, and the relaxation keeps the starting symmetry unless such an order lowers it. All this is at 0 K, for perfectly ordered crystals, without zero-point energy, spin–orbit coupling or a Hubbard U. VASP gives the energies, forces and stresses, and our own optimiser moves the atoms and the cell, with the stress corrected for the finite cutoff.", "caveats": ["This compound was long called W₂B₅, but is now known to be W₂B₄."]}, "values": {"volume_Å3_per_atom": 9.19, "density_g_per_cm3": 12.37, "formation_energy_eV_per_atom": -0.334, "band_gap_eV": 0.0, "magnetic_order": "none"}, "structure": {"cell": {"a": 3.012, "c": 14.045}, "sites": [["W", "4f", "1/3", "2/3", 0.635], ["B", "2b", 0, 0, 0.25], ["B", "2c", "1/3", "2/3", 0.25], ["B", "4f", "1/3", "2/3", 0.0232]], "relaxed_in": "optB86b-vdW", "starting_structure": "a calculated one from the Materials Project", "before_relaxation": {"space_group": "P6_3/mmc", "cell": {"a": 3.015, "c": 13.957}, "sites": [["W", "4f", "1/3", "2/3", 0.6356], ["B", "2b", 0, 0, 0.25], ["B", "2c", "1/3", "2/3", 0.25], ["B", "4f", "1/3", "2/3", 0.0233]]}}, "measured": ["Measured at an unlisted temperature: a = 2.983 Å and c = 13.879 Å (Arkiv foer Kemi 30, 115, 1969; COD 1510852). The relaxed volume is 3.2% larger. In the measured cell, the relaxed fractional coordinates put every atom within 0.04 Å of its measured place."], "notes_on_the_results": {"notes": ["Relaxed WB₂: space group P6_3/mmc, 12 atoms in the primitive cell, 9.19 Å³ per atom, 12.37 g/cm³", "Neighbours: W has 10 B (1 at 2.22, 3 at 2.34 and 6 at 2.37 Å) and 7 W (6 at 3.01 and 1 at 3.23 Å). B1 has 3 B at 1.74 Å and 6 W at 2.37 Å. B2 has 3 B at 1.74 Å and 6 W at 2.37 Å. B3 has 3 B at 1.86 Å and 4 W (1 at 2.22 and 3 at 2.34 Å).", "Formation energy: −0.334 eV per atom, from bcc W (space group Im-3m) and α-rhombohedral B (space group R-3m).", "Magnetism: no moments. No lower state came from starting with parallel spins.", "Band gap (optB86b-vdW): none, so it is a metal. The density of states at the Fermi level, averaged over about 0.1 eV, is 0.25 per eV per atom."]}, "run_times": {"this_calculation": ["The learned potential PET-MAD, first guess at the structure, which DFT may not use (12 atoms): 14 s on 4 vCPUs (Intel Xeon).", "VASP, optB86b-vdW single point, 4 runs (12 atoms): from 53 s (72 k-points, spin-polarised, light settings) to 1.8 min (363 k-points, spin-polarised, light settings) on 16 vCPUs (Intel Xeon), summing to 4.9 min.", "The learned potential PET-OMat, finite-difference Hessian to precondition DFT's relaxation (12 atoms): 11 s on 4 vCPUs (Intel Xeon).", "VASP, optB86b-vdW relaxation (12 atoms, 300 k-points, 3 steps): 2.5 min on 16 vCPUs (AMD EPYC).", "VASP, optB86b-vdW single point with band energies (12 atoms, 507 k-points, bands at 108 k-points): 1.9 min on 16 vCPUs (Intel Xeon).", "Together these used 2.5 vCPU-hours."]}}